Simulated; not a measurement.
{"material": "amorphous La₅₃Al₃₁Ti₁₆ oxide", "family": "optical oxide films and glasses", "design": {"base": "La", "second": "Al", "second_percent": 31, "third": "Ti", "third_percent": 16, "fourth": null, "fourth_percent": 0}, "nominal_atomic_percent": {"Al": 12.02, "La": 20.54, "O": 61.24, "Ti": 6.2}, "method": "One cell of this glass, which learned potentials quenched from the melt and DFT then relaxed. One cell's values scatter about the glass's. Springs kept the hot anions from pairing. So fast a quench leaves more disorder than a real glass has, and the composition may really crystallise or unmix. VASP then calculated the cells in r²SCAN+rVV10 at one k-point, without spin. A learned potential proposes how the ions follow a strain or a field, and directions in which it slides are pinned. That can leave one cell's modulus a fifth too high. The moduli are Voigt's averages, an upper bound. Neighbours are counted within 1.32 times the cation's usual distance to its three nearest anions, and their means are over the cations. The mean bond length averages each kind of bond's median. The formation energy is from the elements' crystals and molecules, with no correction. The electrons' responses are plain r²SCAN's. The spectrum is of independent electrons on a finer mesh, with the empty bands raised by HSE06's shift. Tauc's line is fitted where α is 30,000 to 200,000 per cm, and no gap is given where it ends well below the cells' lowest transitions. The index is at 633 nm, from ε∞ in a finite field, with that spectrum's dispersion.", "check_against_measurements": {"summary": "Against measurements on dense films and bulk glasses of oxides and oxynitrides, this method's mean error, and its root-mean-square error in a change, were: density 1% low and 5% (45 cases); Young's modulus 18% low and 21% (29 cases); index 1% high and 3% (34 cases); dielectric constant κ 3% low and 37% (76 cases); Tauc gap 13% low and 23% (31 cases, and 1 with no value). Over amorphous materials of all sorts, they were 1% high and 2% for 50 bond lengths, and 1% high and 13% for 53 coordination numbers. No formation energy or thermal conductivity was compared.", "properties": {"density": {"bar": "met", "least_change_taken_as_resolved": "12%"}, "Young's modulus": {"bar": "missed, with an error in a change of 21% (23% among films), against a bar of 11% and 64% for predicting no change", "least_change_taken_as_resolved": "26%"}, "refractive index": {"bar": "missed, with an error in a change of 4.1% among films, against a bar of 3.5% and 19% for predicting no change", "least_change_taken_as_resolved": "7%"}, "dielectric constant κ": {"bar": "missed, with an error in a change of 37% (45% among films), against a bar of 15% and 90% for predicting no change", "least_change_taken_as_resolved": "57%"}, "Tauc gap": {"bar": "missed, with an error in a change of 23%, against a bar of 9% and 39% for predicting no change", "least_change_taken_as_resolved": "26%"}, "mean bond length": {"bar": "missed, with an error in a change of 2.7% among films, against a bar of 2% and 22% for predicting no change", "least_change_taken_as_resolved": "4%"}, "mean coordination number": {"bar": "missed, with an error in a change of 13% (15% among films), against a bar of 10% and 69% for predicting no change", "least_change_taken_as_resolved": "17%"}}}, "known_limit": "In the comparison with measurements, five of nine films with much La or Zr had a calculated κ of 1.6 to 1.8 times the measured one, though two of LaLuO₃ had a third too little. So a rise in κ that comes from adding either may not be real.", "atoms_in_the_cell": {"Al": 12, "La": 20, "O": 60, "Ti": 6}, "density_g_per_cm3": 5.091, "mean_coordination": 5.763, "mean_bond_length_angstrom": 2.254, "formation_energy_ev_per_atom": -3.526, "static_dielectric_constant": 20.101, "refractive_index": 1.976, "tauc_gap_ev": 4.73, "electronic_dielectric_constant": 3.79, "hse06_gap_between_levels_at_gamma_ev": 4.93, "failures": ["It gave no elastic constants. They came out unstable, which this method's noise can cause."], "structure_from_the_learned_potential": {"cubic_cell_side_angstrom": 11.221, "positions_angstrom": {"Al": [[4.623, 6.544, 10.303], [3.578, 2.515, 1.95], [11.209, 5.769, 0.785], [4.901, 8.896, 0.833], [2.446, 10.924, 1.723], [3.778, 5.241, 7.481], [1.26, 4.934, 9.26], [8.616, 4.387, 1.624], [8.467, 9.56, 7.263], [2.446, 4.435, 0.612], [6.574, 2.026, 1.29], [5.6, 10.345, 7.518]], "La": [[9.474, 3.978, 8.814], [1.454, 2.111, 7.629], [6.835, 4.371, 5.127], [1.018, 7.61, 5.686], [10.773, 9.821, 2.29], [2.34, 7.621, 1.695], [6.912, 6.945, 7.794], [3.701, 0.581, 10.245], [5.511, 5.286, 2.023], [7.84, 0.509, 9.565], [3.203, 8.721, 8.22], [3.037, 11.097, 4.836], [0.117, 2.126, 0.498], [2.36, 4.626, 4.383], [6.916, 0.103, 4.739], [8.362, 7.561, 10.948], [8.792, 7.477, 4.554], [4.67, 7.783, 4.745], [0.017, 10.344, 9.554], [5.739, 3.595, 9.769]], "O": [[10.825, 9.305, 4.661], [5.265, 2.602, 2.256], [5.231, 4.244, 7.207], [7.851, 8.896, 8.824], [11.036, 0.861, 2.538], [9.093, 10.304, 0.395], [0.017, 7.346, 1.587], [7.548, 2.719, 8.888], [9.62, 2.99, 1.994], [2.838, 2.665, 0.3], [2.609, 4.315, 8.376], [5.062, 10.072, 4.141], [3.16, 2.521, 5.893], [7.215, 10.997, 7.4], [5.368, 8.677, 7.012], [0.469, 3.429, 9.697], [0.846, 0.412, 5.91], [7.236, 3.611, 0.787], [2.335, 6.857, 3.741], [6.13, 2.212, 5.553], [4.774, 7.663, 2.114], [10.027, 1.188, 9.933], [8.117, 9.488, 5.527], [6.033, 1.429, 10.942], [7.823, 5.448, 2.806], [1.884, 9.676, 2.801], [3.217, 4.228, 2.275], [0.142, 5.765, 8.21], [7.343, 0.709, 2.189], [10.852, 5.806, 4.968], [9.445, 0.695, 4.683], [9.913, 10.603, 7.462], [4.863, 5.281, 4.155], [6.822, 6.812, 5.472], [6.554, 9.278, 0.479], [1.458, 5.8, 10.808], [8.685, 4.909, 6.605], [0.258, 3.136, 4.384], [2.814, 1.14, 2.658], [0.822, 4.355, 1.435], [9.548, 5.335, 0.427], [2.839, 9.036, 5.896], [6.348, 6.284, 10.44], [4.666, 0.293, 6.548], [1.283, 11.048, 0.396], [10.421, 8.164, 10.082], [8.908, 3.31, 4.522], [3.919, 10.326, 1.001], [4.398, 2.084, 8.57], [4.376, 6.499, 8.578], [9.472, 7.879, 6.955], [4.859, 10.281, 9.086], [0.822, 8.404, 8.024], [8.396, 9.164, 2.748], [8.858, 6.279, 9.076], [10.764, 3.212, 7.005], [3.995, 5.179, 11.211], [3.933, 8.055, 10.802], [1.987, 0.016, 8.744], [2.978, 6.124, 6.229]], "Ti": [[10.499, 10.832, 5.692], [4.741, 2.227, 6.737], [10.193, 2.161, 3.601], [10.421, 7.31, 8.45], [10.116, 4.229, 5.602], [7.707, 10.247, 1.514]]}}, "structure_relaxed_by_dft": {"cubic_cell_side_angstrom": 11.236, "positions_angstrom": {"Al": [[4.643, 6.53, 10.336], [3.579, 2.498, 1.956], [11.222, 5.774, 0.787], [4.903, 8.891, 0.827], [2.454, 10.907, 1.728], [3.797, 5.241, 7.503], [1.285, 4.965, 9.283], [8.627, 4.386, 1.607], [8.455, 9.563, 7.271], [2.448, 4.416, 0.605], [6.585, 2.012, 1.288], [5.578, 10.344, 7.51]], "La": [[9.52, 4.004, 8.855], [1.437, 2.136, 7.648], [6.838, 4.376, 5.143], [1.016, 7.64, 5.674], [10.794, 9.849, 2.284], [2.333, 7.602, 1.701], [6.946, 6.918, 7.788], [3.729, 0.578, 10.258], [5.52, 5.265, 2.018], [7.904, 0.551, 9.522], [3.225, 8.654, 8.216], [3.025, 11.102, 4.851], [0.124, 2.117, 0.514], [2.408, 4.612, 4.407], [6.909, 0.106, 4.746], [8.373, 7.569, 10.961], [8.803, 7.504, 4.542], [4.678, 7.789, 4.739], [0.016, 10.374, 9.548], [5.76, 3.595, 9.783]], "O": [[10.822, 9.326, 4.661], [5.27, 2.613, 2.232], [5.253, 4.258, 7.21], [7.836, 8.885, 8.829], [11.053, 0.883, 2.577], [9.096, 10.366, 0.368], [11.235, 7.364, 1.581], [7.588, 2.76, 8.91], [9.635, 2.996, 2.001], [2.832, 2.637, 0.306], [2.637, 4.321, 8.413], [5.074, 10.078, 4.139], [3.164, 2.548, 5.914], [7.195, 10.992, 7.404], [5.38, 8.668, 7.001], [0.494, 3.469, 9.743], [0.824, 0.401, 5.942], [7.246, 3.599, 0.788], [2.33, 6.838, 3.755], [6.155, 2.213, 5.569], [4.78, 7.646, 2.103], [10.076, 1.233, 9.917], [8.143, 9.53, 5.522], [6.077, 1.396, 10.947], [7.823, 5.461, 2.775], [1.9, 9.669, 2.824], [3.208, 4.213, 2.271], [0.164, 5.797, 8.24], [7.337, 0.699, 2.21], [10.8, 5.868, 4.991], [9.453, 0.732, 4.715], [9.883, 10.628, 7.491], [4.859, 5.257, 4.161], [6.835, 6.819, 5.453], [6.565, 9.263, 0.486], [1.48, 5.827, 10.84], [8.668, 4.938, 6.632], [0.262, 3.183, 4.416], [2.829, 1.111, 2.661], [0.82, 4.355, 1.423], [9.563, 5.338, 0.415], [2.845, 9.05, 5.897], [6.368, 6.266, 10.487], [4.671, 0.294, 6.531], [1.242, 11.009, 0.435], [10.428, 8.198, 10.079], [8.919, 3.351, 4.537], [3.924, 10.326, 0.986], [4.466, 2.063, 8.579], [4.412, 6.484, 8.605], [9.454, 7.901, 6.967], [4.783, 10.255, 9.053], [0.823, 8.436, 8.017], [8.441, 9.167, 2.697], [8.886, 6.292, 9.086], [10.78, 3.265, 7.028], [4.008, 5.148, 11.22], [3.929, 8.036, 10.819], [1.944, 0.137, 8.808], [2.975, 6.137, 6.27]], "Ti": [[10.482, 10.849, 5.706], [4.756, 2.23, 6.743], [10.218, 2.196, 3.627], [10.434, 7.338, 8.455], [10.105, 4.272, 5.628], [7.713, 10.27, 1.489]]}}, "run_times": ["melt and quench on the learned potential PET-MAD-S 1.6 (with VASP's single points, to correct its pressure), 6 runs (98 atoms): 5,707 to 8,133 s each on 4 vCPUs (AMD EPYC).", "r²SCAN+rVV10 relaxation in VASP, 6 runs (98 atoms): 473 to 2,705 s each on 16 vCPUs (AMD EPYC, Intel Xeon).", "r²SCAN response to a field in VASP, 4 runs (98 atoms): 1,675 to 3,136 s each on 16 vCPUs (AMD EPYC, Intel Xeon).", "r²SCAN+rVV10 force constants in VASP, 4 runs (98 atoms): 672 to 1,469 s each on 16 vCPUs (AMD EPYC, Intel Xeon).", "r²SCAN+rVV10 elastic constants in VASP, 5 runs (98 atoms): 1,123 to 2,792 s each on 16 vCPUs (AMD EPYC).", "HSE06 levels in VASP, 4 runs (98 atoms): 302 to 430 s each on 16 vCPUs (AMD EPYC, Intel Xeon).", "r²SCAN optical spectrum in VASP, 4 runs (98 atoms): 718 to 1,896 s each on 16 vCPUs (AMD EPYC).", "r²SCAN+rVV10 elastic constants in VASP, with no result: 2,628 s on 16 vCPUs (AMD EPYC)."]}